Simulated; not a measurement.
{"formula": "Sc12MgAl3", "space_group": "P4/mmm", "property": "magnetic ground state among collinear orders", "method": {"name": "r²SCAN", "program": "dft", "known_error": "On metals with no moment on V to Ni or in an f shell in our tests, it told rightly whether a magnet has a net moment or is an antiferromagnet in 4 of 7, gave moments to 7 of 18 that have no magnetic order, and made weak magnets' moments several times too large. Its competing phases and elements may have used any of our builds. Put on one zero, their energies agreed within 0.13 meV per atom in nine of ten, but about one magnetic run in fifty ended in another state."}, "notes": ["The moments are spins alone, and a site's is that within a sphere whose radius is about 0.4 of its atom's shortest bond.", "A label such as Sc1 counts that element's sites, in the structure's order.", "The polarisation is averaged over about 0.1 eV.", "r²SCAN can give a metal moments that are too large, or that the real one lacks, and can choose the wrong order."], "caution": "Some of these results are doubtful; see the notes after them.", "structure": {"cell": {"a": 4.467, "c": 18.04}, "sites": [["Sc", "1a", 0, 0, 0], ["Sc", "1b", 0, 0, 0.5], ["Sc", "2g", 0, 0, 0.2548], ["Sc", "4i", 0, 0.5, 0.1339], ["Sc", "4i", 0, 0.5, 0.3777], ["Mg", "1c", 0.5, 0.5, 0], ["Al", "1d", 0.5, 0.5, 0.5], ["Al", "2h", 0.5, 0.5, 0.2542]], "relaxed_in": "r²SCAN", "starting_structure": "a calculated one from the Alexandria database"}, "values": {"magnetic_order": "ferromagnetic", "kind_of_order_is_decided_in_this_method": false, "net_moment_μB_per_formula_unit": 6.88, "magnetisation_T": 0.22, "site_moments_μB": {"Sc1": 0.23, "Sc2": 0.46, "Sc3": 0.47, "Sc4": 0.41, "Sc5": 0.42, "Al1": -0.06, "Al2": -0.06}, "spin_polarisation_at_fermi_level_percent": 53, "list_of_orders": [{"order": "parallel spins", "energy_meV_per_magnetic_atom": 0}, {"order": "spins opposed in none of the Sc3–Sc5 pairs at 3.15 Å, half of the Sc1–Sc4 pairs at 3.29 Å and half of the Sc1–Sc5 pairs at 7.17 Å", "energy_meV_per_magnetic_atom": 2.1}, {"order": "spins opposed in all of the Sc1–Sc4 pairs at 3.29 Å (0.3 to 0.6 μB on only 2/3 of the Sc)", "energy_meV_per_magnetic_atom": 3.7}]}, "ground_state": {"method": "r²SCAN", "program": "dft", "energy_above_hull_meV_per_atom": 42}, "notes_on_the_results": {"notes": ["By their coarse meshes of k-points, the list's energies can be several meV off.", "The magnetic order is undecided, since the lowest states are too close to rank with confidence. One of them has opposed spins and no net moment, and the values are for another.", "This is the lowest state found from 76 collinear starts. The list's distances and energies, per magnetic atom, are from rougher runs with fewer k-points, on the structure relaxed from parallel spins. With the two compared states relaxed and with the full k-points, the best other state of short period (spins opposed in all of the Sc3–Sc5 pairs at 3.15 Å, all of Sc1–Sc4 at 3.29 Å and none of Sc1–Sc5 at 7.17 Å) lies 2.5 meV per magnetic atom higher. An order that turns over less often, as with two layers up and two down, or unevenly, as with one spin in four, lies closer to parallel spins, at +1.5 meV per magnetic atom with the full k-points, but isn't counted as the best other state. The list leaves out further states, from +3.8 up. The atoms that count as magnetic here are 11/12 of the Sc."]}}